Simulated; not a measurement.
{"formula": "C8H8O14P2Sn4", "space_group": "P2_1/c", "property": "band gap", "method": {"name": "HSE06, without phonons or spin–orbit coupling, but for the values that name the coupling", "program": "dft", "known_error": "In our tests on 150 semiconductors to which it gave 1 to 4 eV, HSE06 missed the measured gap by 0.3 eV on average, and was up to about 1 eV too narrow in ionic ones."}, "notes": ["HSE06's band edges were sought on its k-mesh, at points where the ground state's bands lie at or near their edges, and where its own levels pointed to a narrower gap. So a place that symmetry doesn't fix is usually taken from those bands, and is only rough.", "The change that spin–orbit coupling makes to the gap is from HSE06 made self-consistent with it.", "Coordinates of k are in the reciprocal axes of the conventional cell."], "values": {"band_gap_eV": 3.67, "gap_type": "indirect", "valence_top_at": "near k = (0.2, 0, 0.2)", "conduction_bottom_at": "zone-boundary point k = (0.5, 0, −0.5)", "least_direct_gap_eV": 3.7, "least_direct_gap_at": "near k = (0.27, 0, 0.17)", "band_gap_with_spin_orbit_eV": 3.66, "least_direct_gap_with_spin_orbit_eV": 3.7}, "structure": {"cell": {"a": 4.753, "b": 22.906, "c": 8.036, "beta": 93.35}, "sites": [["Sn", "4e", 0.0107, 0.0879, 0.3557], ["Sn", "4e", 0.1652, 0.5887, 0.6833], ["H", "4e", 0.177, 0.2273, 0.021], ["H", "4e", 0.2233, 0.2304, 0.2393], ["H", "4e", 0.3098, 0.7345, 0.9921], ["H", "4e", 0.314, 0.7205, 0.7777], ["C", "4e", 0.3354, 0.2259, 0.1252], ["C", "4e", 0.4153, 0.5044, 0.4167], ["C", "4e", 0.4203, 0.1672, 0.5612], ["C", "4e", 0.4494, 0.7253, 0.8912], ["P", "4e", 0.4899, 0.1545, 0.1224], ["O", "4e", 0.1873, 0.1685, 0.4762], ["O", "4e", 0.2085, 0.5382, 0.4181], ["O", "4e", 0.264, 0.1082, 0.1519], ["O", "4e", 0.268, 0.653, 0.2436], ["O", "4e", 0.4099, 0.6478, 0.5554], ["O", "4e", 0.4522, 0.62, 0.9039], ["O", "4e", 0.4915, 0.0231, 0.7918]], "relaxed_in": "r²SCAN+rVV10", "starting_structure": "a measured one from the Crystallography Open Database"}, "ground_state": {"method": "r²SCAN+rVV10", "program": "dft", "energy_above_hull_meV_per_atom": 174, "band_gap_eV": 2.75, "band_gap_with_spin_orbit_eV": 2.75, "magnetic_order": "none"}, "run_times": {"this_property": ["HSE06 single point with band energies, 2 runs (72 atoms): 36 s (8 k-points, bands at 3 k-points) and 49 s (10 k-points, bands at 7 k-points) on 32 vCPUs (AMD EPYC).", "HSE06+SOC single point with band energies (72 atoms, 8 k-points, bands at 3 k-points): 3.3 min on 32 vCPUs (AMD EPYC).", "Together these used 2.5 vCPU-hours."]}}